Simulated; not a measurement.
{"film": "amorphous SiOₓ with x = 1.75", "guest": "Ir", "charge": "0", "method": "Plane-wave PAW DFT in our DFT code, at Γ, in fixed periodic cells with one added atom of the guest. Many starts were proposed by a learned potential, and r²SCAN found every structure here, with a cutoff of 330 eV, coarse grids and a held total spin. Energies are single points at those structures, with a free spin and the program's search for lower electronic states, in r²SCAN, r²SCAN+rVV10 and PBEsol at 570 eV, and in HSE06 and DD-PBE0 at 510 eV. (The cutoffs are smooth, and the program's warnings quote their upper ends, 10% higher.) Another method may prefer another site, spin or path than r²SCAN's. DD-PBE0 is PBE0 with 1/ε∞ of exact exchange, here 0.43. A full shell with a wide gap was tested for a magnetic state only in r²SCAN. There is no spin–orbit coupling, and no thermal or zero-point term. A cell's highest filled and lowest empty Kohn–Sham levels are given where they lie at the guest, shifted for its images, which can put them outside the gap.", "cells": "The film is modelled by 5 periodic cells, with no surface, which were chosen from 12 for a low energy and a wide gap. Each was built from chosen groups, with no dangling bond, by Wooten, Winer and Weaire's bond switching on our own rough springs, at a chosen 2.2 g/cm³, so its chemistry is assumed, and a deposited film has more defects. The learned potential PET-MAD-S 1.6 then relaxed each, with or without a brief anneal, and kept whichever of 30 or more local disturbances lowered it, and r²SCAN+rVV10 relaxed it to zero stress. This record uses 2 of them.", "check_against_measurements": "This film and charge haven't been checked. In the method's main check, which it missed, singly charged ions' barriers in SiO₂ and As₂Se₃ were about a quarter too low. Six looser comparisons were from 56% too low to 31% too high, and four disputed or doubtful measurements were missed by factors of 2 to 9.", "known_errors": "Cells' barriers scatter by a median 21% of their mean. A missed chain leaves a barrier too high, and a missed site too low. Searched twice as hard from another seed, 11 barriers under 2.8 eV moved by a mean of 7% (37% at worst). Higher ones are usually too high: 11 moved by a mean of 12% (39% at worst), mostly downwards. The RPA, at r²SCAN's structures, differed from 113 full shells' barriers by a mean of 4%, and VASP's r²SCAN from 14 barriers by 1%. In cells four times as large, 9 barriers at charge +1 moved by a mean of 1.4%, and 3 other saddles weren't found again. Real films have rarer and deeper traps, and other defects, than a few small cells do.", "film_alone": {"atoms_in_a_cell": {"Si": 40, "O": 70}, "density_g_per_cm3": 2.28, "r²SCAN_permittivity_at_Γ_as_a_median_of_three_cells": {"static": 4.16, "optical": 2.35}, "gap_at_Γ_eV": {"r²SCAN": 4.88, "r²SCAN+rVV10": 4.83, "PBEsol": 4.38, "HSE06": 5.78, "DD-PBE0": 8.06}}, "definitions": "A cell's barrier is the highest top on the lowest chain of hops found that takes the guest from its lowest site to a site at least 10 Å away, and counts from the lowest site. The search, in r²SCAN, pulled the guest from the low sites in many directions, ran elastic bands between some of them, converged the saddles that mattered, and relaxed to both sides of each. The other methods were run only at the first site and r²SCAN's one or two highest tops, so they can miss their own highest. It's that atom's own barrier, with no field and no other defect. The charge is the whole cell's, and the barrier has no correction for its images. The film's strain energy is that of its atoms as they stand, with the guest taken away, over the untouched film. Its lasting change compares the last site with the first, each emptied and relaxed. Two of the film's atoms count as bonded up to 0.33 Å over their covalent radii's sum, unless both are Si, Ge, B or P and they share two or more N, O or C neighbours. A bond is listed as broken or made only if their distance also changes by over 0.5 Å, and a metal's contacts with metals, Si or Ge aren't listed.", "this_charge's_mean_energy_over_the_stablest_at_mid-gap_eV": {"r²SCAN": 0.0, "HSE06": 0.0}, "mean_barrier_eV": {"r²SCAN": 3.24, "r²SCAN+rVV10": 3.21, "PBEsol": 2.94, "HSE06": 3.41, "DD-PBE0": 3.84}, "methods_spread_percent_of_r²SCAN's": 28, "methods_agree_on_the_cells'_order": true, "rates": {"about": "log₁₀ of the rate a second of such a move, from each method's mean barrier, with an assumed prefactor of 10¹³ a second, no field, and the film and the charge unchanged. An error of 0.2 eV is 1.5 powers of ten at 400 °C.", "100 °C": {"r²SCAN": -30.8, "r²SCAN+rVV10": -30.4, "PBEsol": -26.7, "HSE06": -33.1, "DD-PBE0": -38.9, "r²SCAN's_slowest_and_fastest_cells": [-38.2, -23.4]}, "400 °C": {"r²SCAN": -11.3, "r²SCAN+rVV10": -11.0, "PBEsol": -9.0, "HSE06": -12.5, "DD-PBE0": -15.7, "r²SCAN's_slowest_and_fastest_cells": [-15.4, -7.2]}}, "by_cell": {"cell 1": {"search": "14 paths that a learned potential proposed, 940 pulls (201 of them drawing together atoms of the film that had lost a bond) and 21 bands met 199 sites and 60 converged saddles, in 27,500 force calls, of which the last 3,826 gained little or nothing. It had gone on from a lower site that was found after it first ended.", "barrier_eV": {"r²SCAN": 2.7, "r²SCAN+rVV10": 2.65, "PBEsol": 2.37, "HSE06": 2.95, "DD-PBE0": 3.42}, "r²SCAN": {"lowest_site": {"film's_bonds_changed": {"broken": {"Si–O": 1, "Si–Si": 1}, "made": {"Si–O": 1}}, "neighbours_Å": "Si 2.23, Si 2.25, O 2.31", "cell's_moment_μB": 1.0, "guest's_Hirshfeld_moment_μB": 0.84, "highest_filled_level": {"over_the_film's_valence_edge_eV": 0.85, "share_on_the_guest": 0.7}, "lowest_empty_level": {"over_the_film's_valence_edge_eV": 2.69, "share_on_the_guest": 0.74}, "film's_strain_energy_eV": 2.73, "atoms_within_3.6_Å_of_the_guest_xyz": "Si 1.59 -0.97 1.22; Si 0.85 -0.38 -2.04; O -0.05 2.25 -0.53; O 0.87 1.14 -2.72; Si -1.07 -1.57 -2.52; O 2.84 -1.49 0.30; O 2.20 0.02 2.37; O -2.18 -0.37 -2.42; O 1.17 -2.25 2.15; Si 0.70 2.57 -2.01; O -1.50 -2.71 -1.43; Si -1.02 3.28 0.35"}, "highest_top": {"distance_from_the_lowest_site_Å": 2.0, "film's_bonds_changed_since_then": {"broken": {"Si–Si": 1, "Si–O": 1}, "made": {"Si–O": 1}}, "neighbours_Å": "Si 2.24, Si 2.26, Si 2.33, O 2.36", "cell's_moment_μB": 1.0, "guest's_Hirshfeld_moment_μB": 0.24, "film's_strain_energy_eV": 6.3, "atoms_within_3.6_Å_of_the_guest_xyz": "Si 1.43 1.29 -1.15; Si -1.29 0.32 -1.82; Si 1.49 1.13 1.40; O -0.67 -1.48 1.70; O 1.63 -0.34 2.20; O -2.36 -0.90 -1.44; O 2.57 1.41 0.15; Si 0.78 -1.70 2.49; O 1.14 -2.99 -0.74; O -2.16 1.69 -1.92; O 2.22 0.69 -2.45; Si -2.20 -2.44 -0.93; Si -2.30 -1.72 1.91; O 1.06 2.79 -1.72; O -0.87 -0.11 -3.37"}, "hops": [{"top_eV": 2.7, "neighbours_at_the_top_Å": "Si 2.24, Si 2.26, Si 2.33, O 2.36", "next_site_eV": 0.69, "neighbours_there_Å": "Si 2.21, Si 2.24, O 2.35, O 2.61", "guest_moves_Å": 2.2, "film's_largest_move_Å": 1.7, "lesser_sites_passed": 1}, {"top_eV": 2.67, "neighbours_at_the_top_Å": "O 2.10, O 2.12, Si 2.81", "next_site_eV": 1.13, "neighbours_there_Å": "Si 2.21, Si 2.23, O 2.50", "guest_moves_Å": 4.3, "film's_largest_move_Å": 1.3, "lesser_sites_passed": 5}, {"top_eV": 2.58, "top_is": "a site with next to no barrier beside it", "neighbours_at_the_top_Å": "O 1.94, Si 2.27, Si 2.29, Si 2.30, O 2.50", "next_site_eV": 1.74, "neighbours_there_Å": "Si 2.25, Si 2.26, Si 2.50, O 2.55, O 2.59", "guest_moves_Å": 3.1, "film's_largest_move_Å": 1.4, "lesser_sites_passed": 3}, {"top_eV": 2.1, "neighbours_at_the_top_Å": "Si 2.25, Si 2.28, Si 2.40, O 2.53, Si 2.59", "next_site_eV": 0.97, "neighbours_there_Å": "Si 2.22, Si 2.23, O 2.52", "guest_moves_Å": 2.0, "film's_largest_move_Å": 1.5}, {"top_eV": 1.55, "neighbours_at_the_top_Å": "Si 2.18, Si 2.19, O 2.55", "next_site_eV": 0.98, "neighbours_there_Å": "Si 2.12, Si 2.25, O 2.27, Si 2.31", "guest_moves_Å": 2.5, "film's_largest_move_Å": 1.6, "lesser_sites_passed": 1}, {"top_eV": 2.58, "neighbours_at_the_top_Å": "O 1.94, Si 2.24, O 2.59", "next_site_eV": 2.12, "neighbours_there_Å": "O 1.89, Si 2.25, O 2.31", "guest_moves_Å": 2.3, "film's_largest_move_Å": 1.0, "lesser_sites_passed": 1}], "film's_bonds_changed_at_the_end": {"broken": {"Si–O": 2}, "made": {"Si–O": 1, "Si–Si": 1}}, "lasting_change_in_the_film_eV": -1.07}}, "cell 2": {"search": "5 paths that a learned potential proposed, 506 pulls (83 of them drawing together atoms of the film that had lost a bond) and 16 bands met 162 sites and 25 converged saddles, in 15,815 force calls, of which the last 7,573 gained little or nothing.", "barrier_eV": {"r²SCAN": 3.79, "r²SCAN+rVV10": 3.78, "PBEsol": 3.51, "HSE06": 3.87, "DD-PBE0": 4.25}, "r²SCAN": {"lowest_site": {"film's_bonds_changed": {"broken": {"Si–Si": 2, "Si–O": 2}, "made": {"Si–O": 2}}, "neighbours_Å": "Si 2.12, Si 2.30, Si 2.33, O 2.43, O 2.56", "cell's_moment_μB": 1.0, "guest's_Hirshfeld_moment_μB": 0.48, "highest_filled_level": {"over_the_film's_valence_edge_eV": 1.94, "share_on_the_guest": 0.4}, "lowest_empty_level": {"over_the_film's_valence_edge_eV": 3.03, "share_on_the_guest": 0.44}, "film's_strain_energy_eV": 4.48, "atoms_within_3.6_Å_of_the_guest_xyz": "Si 2.10 -0.25 -0.17; Si 0.11 -2.30 0.01; Si -0.57 1.13 -1.95; O -2.40 0.41 0.10; O -1.08 1.03 2.09; O -1.80 0.10 -2.42; Si -2.36 1.58 1.23; O -1.41 -2.79 0.46; O 1.43 2.06 1.99; Si -2.98 -0.16 -1.34; O 3.17 0.37 0.88; O 1.10 -2.92 1.17; O 2.94 -1.06 -1.29; Si 0.14 1.73 2.90; O -1.33 2.61 -1.76; O 0.47 -3.22 -1.31; O 0.37 1.46 -3.23"}, "highest_top": {"distance_from_the_lowest_site_Å": 2.7, "film's_bonds_changed_since_then": {"broken": {"Si–O": 1}, "made": {"Si–Si": 1}}, "neighbours_Å": "Si 2.28, O 2.31, Si 2.41, Si 2.42", "cell's_moment_μB": 1.0, "guest's_Hirshfeld_moment_μB": 0.73, "highest_filled_level": {"over_the_film's_valence_edge_eV": 0.78, "share_on_the_guest": 0.55}, "lowest_empty_level": {"over_the_film's_valence_edge_eV": 2.72, "share_on_the_guest": 0.64}, "film's_strain_energy_eV": 7.09, "atoms_within_3.6_Å_of_the_guest_xyz": "Si 0.20 -1.86 1.31; O -0.70 -1.15 -1.88; Si 1.60 -1.60 -0.81; Si -2.26 -0.04 -0.87; O 0.58 1.25 -2.42; Si -0.62 0.20 -2.80; O 1.34 -2.68 0.38; O -1.38 2.45 1.33; O 1.06 -1.30 2.62; O 2.99 -0.79 -0.59; O -2.09 0.76 -2.33; O -3.04 1.18 -0.09; O -0.34 0.82 3.30; O 2.04 1.28 2.47; Si 1.15 0.19 3.27"}, "hops": [{"top_eV": 0.97, "top_is": "a site with next to no barrier beside it", "neighbours_at_the_top_Å": "Si 2.19, Si 2.24, O 2.35", "next_site_eV": 0.24, "neighbours_there_Å": "Si 2.23, Si 2.26, O 2.32, O 2.37, O 2.56", "guest_moves_Å": 1.8, "film's_largest_move_Å": 1.0, "lesser_sites_passed": 3}, {"top_eV": 3.79, "neighbours_at_the_top_Å": "Si 2.28, O 2.31, Si 2.41, Si 2.42", "next_site_eV": 3.03, "neighbours_there_Å": "O 2.08, Si 2.23, Si 2.25", "guest_moves_Å": 2.3, "film's_largest_move_Å": 2.3, "lesser_sites_passed": 1}, {"top_eV": 3.25, "neighbours_at_the_top_Å": "O 2.04, Si 2.28, Si 2.29", "next_site_eV": 1.43, "neighbours_there_Å": "Si 2.22, Si 2.22, O 2.60", "guest_moves_Å": 1.1, "film's_largest_move_Å": 1.7, "lesser_sites_passed": 1}, {"top_eV": 1.77, "neighbours_at_the_top_Å": "Si 2.25, Si 2.26, Si 2.28, Si 2.35, O 2.56, Si 2.77", "next_site_eV": 0.55, "neighbours_there_Å": "Si 2.25, Si 2.27, O 2.29, Si 2.37, Si 2.40", "guest_moves_Å": 2.9, "film's_largest_move_Å": 1.4, "lesser_sites_passed": 2}, {"top_eV": 2.99, "top_is": "the highest point of a pull or a band, as no saddle converged", "neighbours_at_the_top_Å": "Si 2.30, Si 2.47, Si 2.50, Si 2.85", "next_site_eV": 0.45, "neighbours_there_Å": "Si 2.14, Si 2.25, Si 2.31", "guest_moves_Å": 5.1, "film's_largest_move_Å": 1.3, "lesser_sites_passed": 3}], "film's_bonds_changed_at_the_end": {"broken": {"Si–O": 2, "Si–Si": 1}, "made": {"Si–Si": 2, "Si–O": 2}}, "lasting_change_in_the_film_eV": -0.64}}}, "doubts": ["Some of these results are doubtful; see the notes after them."], "notes_on_the_results": {"doubts": ["In the single step over the highest top in cell 1, one of the film's atoms moves 1.7 Å, and the guest only 0.5 Å. That may be what frees the guest, or a lower chain may avoid it."]}, "run_times": ["further relaxations at one charge, in r²SCAN at the searches' cutoff, in our DFT code, 2 runs (111 atoms): 146 to 161 s each on one H100.", "a stretch of the search for hops, in r²SCAN at the searches' cutoff, in our DFT code, 7 runs (111 atoms): 692 to 2,796 s each on one H100.", "searches for saddles and their ends with a learned potential, and not DFT, 6 runs (111 atoms): 248 to 599 s each on one shared H100.", "saddles from proposed paths, in r²SCAN at the searches' cutoff, in our DFT code, 3 runs (111 atoms): 157 to 272 s each on one H100.", "bands that could complete a lower chain, in r²SCAN at the searches' cutoff, in our DFT code, 3 runs (111 atoms): 88 to 154 s each on one H100.", "relaxations of the film with the guest taken out, in r²SCAN at the searches' cutoff, in our DFT code, 3 runs (110 atoms): 172 to 271 s each on 4 vCPUs (AMD EPYC 9755).", "single points in r²SCAN, with the search for lower states, in our DFT code, 9 runs (110 to 111 atoms): 74 to 692 s each on 8 vCPUs (AMD EPYC 9755).", "single points in r²SCAN, then r²SCAN+rVV10, then PBEsol, with the search for lower states, in our DFT code, 5 runs (111 atoms): 167 to 276 s each on 8 vCPUs (AMD EPYC 9755, Intel Xeon 6975P-C).", "single points in HSE06, then DD-PBE0, with the search for lower states, in our DFT code, 5 runs (111 atoms): 27 to 40 s each on one H100."]}